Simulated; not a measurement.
{"property": "adsorption energy beyond DFT", "adsorbate": "H2S", "adsorbate_name": "hydrogen sulfide", "adsorbate_formula": "H2S", "surface": "bare rutile TiO₂(110)", "series": ["Adsorption of the hydrides of Si, P, S and Cl on bare rutile TiO₂(110), changing the element", "Adsorption of H2S on the bare (110) faces of rutile oxides, changing the metal", "Adsorption of H2S on bare TiO₂ and SrTiO₃, changing the form and face", "Adsorption of H2S on rutile TiO₂(110), changing how the surface is ended"], "definition": "The energy of the slab with one adsorbate, less those of the relaxed clean slab and the free adsorbate, so that a negative one means binding. It has no zero-point, thermal or spin–orbit term.", "slab": "The slab was cut from the bulk crystal, with 3 trilayers, of which the lowest is held. Its back has split water, which stands in for the crystal below. Its cell has 78 O, 12 H and 36 Ti, and one adsorbate on one side, which is 0.87 per nm².", "structures": "A value beyond DFT is from single points on r²SCAN+rVV10's lattice and structures, and not at its own minimum. The structure with the adsorbate is the lowest found in which it stays whole, from poses that learned potentials proposed. Its S is bonded to 1 Ti of the surface. It donates 1 hydrogen bond.", "methods": {"RPA": "Exact exchange and the RPA's correlation on PBEsol's orbitals, with PAW, cutoffs of 570 eV for the orbitals and 200 eV for the response, and the DFT code's own corrections for that cutoff and for the mesh. It takes the whole slab, without spin, in a cell 22 Å high, with the k-point (0.5, 0.5), and the free adsorbate in a box. rSE adds renormalised single excitations.", "the functionals": "Plane-wave PAW DFT, with a dipole correction and Gaussian smearing of 0.01 eV, extrapolated to none. r²SCAN+rVV10 relaxed the slabs at a cutoff of 570 eV with a shifted 2×2 mesh. rev-vdW-DF2, RPBE-D3, HSE06-D3 and ωB97M-V are self-consistent single points on those structures, at 510 eV (570 for ωB97M-V). D3 is the dftd3 library's, with zero damping for RPBE and Becke–Johnson damping for HSE06. The free adsorbate is in a box, at Γ. The DFT code's cutoffs are the middle of a smooth edge, and its single points have its search for lower electronic states. The slab's runs have no spin, and that with the adsorbate was tested for a magnetic state."}, "known_errors": {"beyond DFT": "Against 13 measured energies of small molecules on bare TiO₂, RPA+rSE erred by 0.23 eV (29%) on average, nearly all by binding too strongly, which missed our marks; RPA erred by 0.06 eV (8%) on average, which met our marks; r²SCAN+rVV10 erred by 0.14 eV (18%) in the same cases. rSE can overshoot in bonds to a metal with an empty d shell. In 76 adsorptions on covalent faces, mostly weak ones (with a median of 0.4 eV), correcting a cluster to CCSD(T) moved RPA+rSE by 0.03 eV (6%) on average, and the RPA alone lay 0.09 eV (17%) from the result. In tests of convergence alone, a finer mesh or a higher response cutoff moved the RPA by 0.01 eV (1%) on average.", "the functionals": "Against 25 measured energies of small molecules on bare MgO, TiO₂ and ZnO, r²SCAN+rVV10 passed our check. It missed them by 0.12 eV on average (20% of their mean), always binding too strongly, and changes between like cases by 0.08 eV (23%). The other methods' errors in the energies were 9% in rev-vdW-DF2, 17% in RPBE-D3, 24% in HSE06-D3 and 19% in ωB97M-V. None of those adsorbates had S, so this case counts as unchecked. In 76 adsorptions of molecules on silicon and, less often, its oxide and nitride, mostly weak ones, the mean differences from our values corrected to CCSD(T) were 8% (0.05 eV) for r²SCAN+rVV10, 10% for rev-vdW-DF2, 12% for ωB97M-V, 15% for RPBE-D3 and 17% for HSE06-D3. In 70 random cases, two searches that were at least as thorough as this one differed by over 0.05 eV in five (by up to 1.2 eV, or about 50%), and in a sixth only one of them found a minimum with the molecule whole. So a lower structure is missed in a few per cent or more. In 25 cases, 1.3 to 2 times the area moved the energy by 0.02 eV on average (1%), and 0.19 at most. In 27 cases on nine crystalline faces, a slab half as thick again moved it by 0.01 eV on average (1%) and 0.08 at most, but on rutile TiO₂(110) the thickness moved it by up to 0.3 eV (12%)."}, "notes": ["Binding on this face swings with the number of layers. On the bare slab, split water is bound about 0.1 eV (8%) more strongly than the mean for six and seven layers, and NH₃ within 2% of it. The slab's highest filled level lies in its lower half, about 0.3 eV inside the upper half's gap."], "adsorption_energy_eV": {"RPA+rSE": -0.93, "RPA": -0.69, "r²SCAN+rVV10": -0.82, "rev-vdW-DF2": -0.73, "RPBE-D3": -0.68, "HSE06-D3": -0.9, "ωB97M-V": -0.79}, "agreement": "All the methods agree on the sign.", "parts_of_RPA+rSE_eV": {"without_correlation": 0.03, "RPA_correlation": -0.72, "single_excitations": -0.24}, "structure": {"about": "In Å, from the slab's nearest atom, with z along the outward normal.", "cell_ang": [[10.972, 0.0, 0.0], [3.312, 10.46, 0.0], [0.0, 0.0, 27.0]], "adsorbate": ["S -1.66 2.53 1.37", "H -1.07 1.32 1.28", "H -2.85 2.03 1.74"], "nearest_atoms_of_the_slab": ["O 0.00 0.00 0.00", "Ti -1.90 2.60 -1.34", "O -2.37 0.70 -1.17", "O 0.05 2.48 -1.15", "O -3.82 2.68 -1.13", "O -1.40 4.46 -1.16", "Ti -1.17 -0.91 -1.08", "Ti 1.23 0.84 -1.08", "O -2.36 -1.76 0.00", "O -3.78 5.17 0.00", "Ti -4.27 0.83 -1.46", "O 2.40 1.71 0.00"]}, "run_times": ["the RPA on PBEsol's orbitals, in the DFT code, 3 runs (3 to 129 atoms): 19 to 49 s each on one H200."]}